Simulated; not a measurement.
{"formula": "Lu2Si2O7", "space_group": "C2/m", "property": "band gap's change with temperature", "method": {"name": "the non-adiabatic theory of Allen, Heine and Cardona, with r²SCAN's electrons and harmonic phonons from displaced atoms in a supercell, and a learned potential's thermal expansion", "program": "VASP 6.6.1, with our DFT code for the Born charges, the electronic permittivity and the expansion's effect on the gap; UPET 0.3.1 for the learned potentials; phonopy 4.13.0 to test the phonons; and our own scripts for the force constants, the longest polar waves, Fröhlich's estimate and the expansion", "known_error": "In our tests on tetrahedral group IV, III–V and II–VI semiconductors, 12 slopes near 300 K were typically 12% off measurement, mostly too gentle, and 15 zero-point shifts 40% off (most against the values in Miglio et al., arXiv:2011.12765), mostly too large in size, but other crystals may err far more: in LiH the method missed nearly all of the gap's measured fall from 0 to 300 K."}, "notes": ["Each shift, and each change of the cell, is from the static crystal, whose atoms are at rest. A band edge's shift is positive upward in energy. The edges' wave vectors are the ground state's, and a real or warm crystal may order its valleys otherwise. Excitons, spin–orbit coupling and the phonons' anharmonicity are left out.", "The thermal expansion is by the quasi-harmonic approximation to first order, in the learned potential PET-MAD, on a structure that the potential relaxed and DFT didn't. Its strains are put on the cell that is given, and DFT gives their effect on the gap.", "Such potentials' expansions are typically 10 to 20% off measurement, and sometimes far more, and they often err on which axis expands more.", "The phonons were calculated in one supercell, of 88 atoms and with one wave vector for its electrons, and interpolated to a mesh of 14×14×16, with a correction for longer polar waves.", "A broadening of the levels by 20 meV leaves the polar phonons' part of the slope unsure by about 20%, and usually too steep.", "With Lu, spin–orbit coupling can change an edge and its shift.", "Those runs hold the 4f electrons of Lu in the core.", "Fröhlich's binding, αħω, is what the field of the polar phonons alone would give a carrier at its band edge, and is only for comparison. Its mass is the square of the mean of √m over directions and over the edge's bands, a polar phonon's energy from the edge.", "The gap at 300 K is the ground state's gap plus the shift, so it has that gap's error.", "The remaining notes are on the crystal's structure and ground state.", "The gap in r²SCAN is typically 20 to 30% too narrow, by our tests."], "caution": "Some of these results are doubtful; see the notes after them.", "values": {"slope_at_300_K_meV_per_K": -1.07, "zero_point_shift_meV": -643, "shift_at_300_K_meV": -819, "change_from_0_to_300_K_meV": -176, "band_gap_at_300_K_in_r²SCAN_eV": 4.49, "by_vibrations_at_a_fixed_lattice": {"slope_at_300_K_meV_per_K": -1.0, "zero_point_shift_meV": -623, "shift_at_300_K_meV": -788}, "by_thermal_expansion": {"slope_at_300_K_meV_per_K": -0.07, "zero_point_shift_meV": -20, "shift_at_300_K_meV": -32}, "valence_edge_at_a_fixed_lattice": {"at": "Γ", "slope_at_300_K_meV_per_K": 0.67, "zero_point_shift_meV": 421, "shift_at_300_K_meV": 532}, "conduction_edge_at_a_fixed_lattice": {"at": "Γ", "slope_at_300_K_meV_per_K": -0.33, "zero_point_shift_meV": -202, "shift_at_300_K_meV": -255}, "frohlich_coupling": {"hole": 5.7, "electron": 2.1}, "frohlich_binding_meV": {"hole": 405, "electron": 147}, "frohlich_mass_m_e": {"hole": 3.7, "electron": 0.48}, "mean_electronic_permittivity": 3.1, "mean_static_permittivity": 8.7, "mean_polar_phonon_meV": 71, "mean_phonon_meV": 55, "rms_displacement_along_one_axis_pm": {"O": {"0 K": 5.6, "300 K": 8.5}, "Si": {"0 K": 3.9, "300 K": 6.1}, "Lu": {"0 K": 2.9, "300 K": 6.4}}, "volume_change_in_a_learned_potential_percent": {"0 K": 0.62, "300 K": 0.76}, "axes_change_at_300_K_in_a_learned_potential_percent": {"a": 0.17, "b": 0.59, "c": 0.07}}, "measured": ["Measured: optical gap 7.15 eV (10 K, exciton peak in synchrotron VUV luminescence excitation)."], "structure": {"cell": {"a": 6.758, "b": 8.83, "c": 4.727, "beta": 102.08}, "sites": [["Lu", "4g", 0, 0.3075, 0], ["Si", "4i", 0.22, 0, 0.4114], ["O", "2c", 0, 0, 0.5], ["O", "4i", 0.3846, 0, 0.7154], ["O", "8j", 0.2362, 0.1516, 0.2197]], "relaxed_in": "r²SCAN", "starting_structure": "a measured one from the Crystallography Open Database"}, "ground_state": {"method": "r²SCAN", "program": "our DFT code", "energy_above_hull_meV_per_atom": 0, "band_gap_eV": 5.31, "magnetic_order": "none"}, "notes_on_the_results": {"notes": ["Relaxed again for the vibrations, in the same cell, the atoms move by up to 0.01 Å.", "A second learned potential, PET-OMat, gives its own expansion, likewise of a structure that it relaxed, which moves the gap by −16 meV at 0 K and −18 meV at 300 K, with a slope of −0.022 meV/K.", "Halving that mesh moves the shifts at 0 and 300 K by 19 and 12 meV, and the slope by 0.04 meV/K.", "A hole couples so strongly that it may well trap itself, which this theory leaves out.", "In VASP's runs for the vibrations, the gap between the wave vectors of the ground state's edges is 5.46 eV before any shift."]}, "run_times": {"this_property": ["Our DFT code, r²SCAN single point, 8 runs (11 atoms): from 7 s (75 k-points) to 22 s (288 k-points) on 4 vCPUs, summing to 2.6 min.", "Our DFT code, r²SCAN DFPT permittivity and Born charges with their ground state (11 atoms, 75 k-points): 89 s on 16 vCPUs (AMD EPYC).", "The learned potential PET-MAD, relaxation, and quasi-harmonic phonons in supercells (11-atom unit cell): 3.4 min on 4 vCPUs (Intel Xeon).", "Our DFT code, r²SCAN single point with band energies, 10 runs (11 atoms, 75 k-points): from 5 s (bands at 18 k-points) to 18 s (bands at 67 k-points) on 4 vCPUs, summing to 2.3 min.", "The learned potential PET-OMat, relaxation, and quasi-harmonic phonons in supercells (11-atom unit cell): 2.2 min on 4 vCPUs (Intel Xeon)."]}}